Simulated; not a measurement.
{"formula": "SrCuPuO5", "space_group": "C2/c", "property": "relaxed structure and formation energy", "method": {"name": "r²SCAN+U (U = 1 eV on Pu)", "program": "dft", "known_error": "On 18 oxides and halides of Np and Pu in our tests, each left out of the fit of its elements' energies, it missed measured formation enthalpies by 0.04 eV per atom on average, but, partly against estimated enthalpies, it put some halides 0.05 to 0.27 too low."}, "notes": ["A learned potential took the relaxation's first steps, and DFT finished it. No distortion of lower symmetry was looked for, except any that an order of spins or orbitals brings, so the crystal may be unstable against one.", "The values with spin–orbit coupling rest on a further run, with no atom moved and the spins started along c. All the others leave it out.", "The hull is built from a list of measured and predicted phases of these elements, in the same method. Most of those were relaxed by a learned potential and then loosely by DFT, which in a few left the potential's cell as it was.", "The energies of the metals with a U, and of O₂, F₂ and Cl₂, each have a shift that is fitted to measured formation enthalpies.", "The density takes Pu's mass number as 244.", "A label such as O1 counts that element's sites, in the structure's order.", "The formation energy is relative to fcc Sr (ferromagnetic in r²SCAN, unlike the real metal; the moments lower that metal by about 8 meV per Sr atom), fcc Cu, Pu's fitted energy and O₂'s fitted energy.", "Our list of phases has no other structure of this formula, so none was compared.", "The moments on plutonium are the spins alone, without the orbital moment, which opposes the spin and is usually as large or larger. The real moments on plutonium, and their order, may be quite different, or they may vanish.", "Plutonium has no stable isotope, so this crystal is radioactive.", "Its gap is called direct or indirect in the zone of the magnetic cell, which is twice as large as the crystal's primitive cell and folds its bands.", "The formation energy isn't corrected for spin–orbit coupling.", "With spin–orbit coupling a gap in r²SCAN+U is usually too narrow, so it needn't be nearer the real one than the gap without.", "r²SCAN+U can choose the wrong magnetic order, or give one to a crystal that really has none."], "caution": "Some of these results are doubtful; see the notes after them.", "structure": {"cell": {"a": 7.296, "b": 9.109, "c": 8.008, "beta": 115.78}, "sites": [["Sr", "4e", 0, 0.0792, 0.25], ["Cu", "4e", 0, 0.474, 0.25], ["Pu", "4c", 0.25, 0.25, 0], ["O", "4e", 0, 0.8094, 0.25], ["O", "8f", 0.0686, 0.3121, 0.1048], ["O", "8f", 0.236, 0.0314, 0.0886]], "relaxed_in": "r²SCAN+U (U = 1 eV on Pu)", "before_relaxation": {"source": "a calculated one from the Alexandria database", "space_group": "C2/c", "cell": {"a": 7.293, "b": 9.39, "c": 8.039, "beta": 116.46}, "sites": [["Sr", "4e", 0, 0.0777, 0.25], ["Cu", "4e", 0, 0.4592, 0.25], ["Pu", "4c", 0.25, 0.25, 0], ["O", "4e", 0, 0.8152, 0.25], ["O", "8f", 0.0632, 0.3038, 0.1037], ["O", "8f", 0.2396, 0.0438, 0.0834]]}}, "values": {"formation_energy_eV_per_atom": -2.308, "energy_above_hull_meV_per_atom": 170, "band_gap_eV": 0.63, "gap_is_direct": true, "least_direct_gap_eV": 0.63, "density_g_per_cm3": 6.59, "volume_Å3_per_atom": 14.98, "magnetic_order": "antiferromagnetic", "kind_of_order_is_decided_in_this_method": true, "net_moment_μB_per_formula_unit": 0.0, "band_gap_with_spin_orbit_eV": 0.52, "dimensions_of_bonding": 3, "is_polar": false, "nearest_neighbours_Å": {"Cu–O": 1.87, "Pu–O": 1.93, "Sr–O": 2.46}, "neighbours": {"Sr": "7 O at 2.46 to 2.70 Å", "Cu": "4 O (2 at 1.87 and 2 at 2.07 Å) [CuO₄, with angles of 89, 99, 104 and 148°]", "Pu": "6 O (2 at 1.93, 2 at 2.11 and 2 at 2.13 Å) [PuO₆ octahedron, uneven bonds, angles 86 to 94°]", "O1": "2 Pu at 2.11 Å (150° apart) and 1 Sr at 2.46 Å", "O2": "1 Pu at 1.93 Å, 1 Cu at 2.07 Å and 1 Sr at 2.57 Å", "O3": "1 Cu at 1.87 Å, 1 Pu at 2.13 Å and 2 Sr at 2.60 and 2.70 Å"}, "shortest_distances_of_other_pairs_Å": {"Cu–Pu": 3.24, "Sr–Pu": 3.6, "Sr–Cu": 3.6}, "lowest_mixture_of_other_formulas": [{"formula": "SrCu2O4", "space_group": "I4_1/a", "share_of_atoms": 0.438, "formation_energy_eV_per_atom": -1.552, "structure_is_by_analogy": true}, {"formula": "SrPuO4", "space_group": "Pbcm", "share_of_atoms": 0.375, "formation_energy_eV_per_atom": -2.991, "structure_is_by_analogy": true}, {"formula": "PuO2", "space_group": "Fm-3m", "share_of_atoms": 0.188, "formation_energy_eV_per_atom": -3.613, "structure_is_from": "the Materials Project"}], "energy_above_that_mixture_meV_per_atom": 170}, "notes_on_the_results": {"notes": ["Through its 7 O, Sr shares edges with 2 Sr, 1 Cu and 4 Pu, and corners with 4 Cu. Through its 4 O, Cu shares an edge with 1 Sr, and corners with 4 Sr and 4 Pu. Through its 6 O, Pu shares edges with 4 Sr, and corners with 4 Cu and 2 Pu (Pu–O–Pu 150°).", "Occupations of the f shells' natural orbitals, out of 1 for each spin, with U = 1 eV on Pu: Pu, majority 0.99, 0.93, 0.58, 0.38, 0.32, 0.23, 0.22 and minority 0.35, 0.25, 0.23, 0.16, 0.14, 0.08, 0.00. These 5f orbitals are found without spin–orbit coupling, which would mix them, so the real states are combinations of them.", "The electrons with a U may settle in several states, and this is the lowest that a search found in this cell.", "Spin–orbit coupling changes the gap by at most a third, and on average narrows the direct gaps by under a third of the least one, so the bands are taken not to be inverted by it. Its band edges weren't searched for again with spin–orbit coupling, so its gap with that may be too wide.", "The crystal has moments on Cu, which has no U, and in our tests on such compounds the gap in r²SCAN+U was typically a third of HSE06's."]}, "run_times": {"relaxation_and_ground_state": ["The learned potential PET-OMat, first guess at the structure, which DFT may not use (16 atoms): 12 s on 4 vCPUs (AMD EPYC).", "r²SCAN+U single point, 11 runs: from 61 s (16 atoms, 48 k-points, light settings) to 7.5 min (16 atoms, 48 k-points, spin-polarised, light settings) on 4 vCPUs (Intel Xeon), summing to 31 min.", "r²SCAN+U single point, 11 runs (spin-polarised): from 52 s (32 atoms, 24 k-points, light settings) to 5.6 min (16 atoms, 192 k-points) on 16 vCPUs, summing to 29 min.", "r²SCAN+U search for the lowest filling of the orbitals, 2 runs (spin-polarised, light settings): 31 s (16 atoms, 12 k-points) and 2.6 min (32 atoms, 6 k-points) on 4 vCPUs (Intel Xeon).", "r²SCAN+U relaxation, 2 runs (spin-polarised): 7.4 min (16 atoms, 180 k-points, 12 steps) and 11 min (32 atoms, 48 k-points, 7 steps) on 16 vCPUs (Intel Xeon).", "r²SCAN+U single point with band energies, 3 runs (32 atoms, spin-polarised): from 1.8 min (24 k-points, bands at 10 k-points) to 5.8 min (80 k-points, bands at 102 k-points) on 16 vCPUs, summing to 9.9 min.", "r²SCAN+U+SOC single point with band energies (32 atoms, 24 k-points, bands at 10 k-points): 14 min on 16 vCPUs (Intel Xeon).", "Together these used 21 vCPU-hours."]}}